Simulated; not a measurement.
{"title": "CH₃Cl breaking its C–Cl bond, on bare Cu(111)", "sort": "an etchant's dissociation", "process": "chemical etching, by neutral molecules or atoms in a vacuum, with no ions, light or solvent", "equation": "the surface + CH₃Cl(g) → CH₃ (on 3 Cu) + Cl (on 3 Cu)", "notation": "A star marks an atom that is bound to the rest of the solid, a dot a dangling bond, and (g) one molecule or atom in the gas.", "surface": "bare Cu(111).", "molecules": ["CH₃Cl, chloromethane"], "series": [{"series": "A molecule breaks one of its bonds on a bare surface (the surface: bare Cu(111))", "what_changes": "the etchant", "here": "CH₃Cl"}, {"series": "A molecule breaks one of its bonds on a bare surface (the etchant: CH₃Cl)", "what_changes": "the surface and its site", "here": "bare Cu(111)"}], "method": {"slab": "The slab was cut from the bulk crystal, with 4 atomic layers. The lowest 2 are held at the bulk's places. For this record DFT relaxed all but the 32 held atoms of the slab's 64 (Cu₆₄), in a periodic cell of 10.07 by 10.07 Å at 120° (0.88 nm²) that is 22.5 Å high.", "dft": "Plane-wave PAW DFT, with a cutoff of 510 eV (around which the plane waves fade out), a 4×4 mesh of k-points shifted from Γ by 0.5 and 0.5 of a step, Gaussian smearing of 0.2 eV and a dipole correction. Each gas is one molecule in a box, at the same cutoff. Structures were converged on r²SCAN+rVV10's own forces, to 0.03 eV/Å unless a doubt says otherwise, by our optimiser, in which a learned potential only chooses the next point. Each energy is then a single point with a search for lower electronic states, magnetic ones included. The values in rev-vdW-DF2 and RPBE are such single points on r²SCAN+rVV10's structures, and not those methods' own minima or saddles. RPBE has no dispersion term, so can put a state that dispersion binds, as it does a large adsorbed molecule, far too high.", "search": "Paths were searched with the potential PET-MAD (PET-MAD-S 1.6, learned from r²SCAN without spin), with D3(BJ) added. From 2 choices of reacting atoms it relaxed 111 poses with the bonds half made, tried to climb from 18 of them to saddles, and drove the bonds from 10 other starts, and found 27 paths, repeats included. The choices were of these sorts: with only Cl drawn to Cu; with Cl drawn to Cu and C to Cu. 8 of the lowest paths were then tried in DFT. The record gives one that runs downhill from the gas if there is one, and otherwise the lowest, preferring those without side reactions. Each saddle has a negative curvature in DFT, and was followed down on both sides. A lower path, or another reaction altogether, may exist. Any barrier between the gas and the path's start wasn't searched for in DFT. Beside those counts, a second search from 34 new starts, with another learned potential, offered DFT two further paths. The lowest product was sought from poses of the whole gas, and then by 413 relaxations in another learned potential, with the fragments set down at random sites or as in like cases' products. DFT relaxed 4 of the forms that those searches gave. The times that are listed leave out those searches' runs on the potentials.", "zero_point_terms": "They are harmonic, from the vibrations of 7 atoms at and around the reacting bonds, with all the others held.", "warnings": "The optimiser's points go through the program's interface for dynamics, which can warn of a trajectory's energy whenever the search jumps to an unrelated structure. A real change of electronic state at a given structure shows against its single point, and is then listed as a doubt."}, "known_errors": ["This sort of step hasn't been checked against measurements. Where 17 saddles from the same search were set against experiments, mostly for small molecules on silicon and metals, r²SCAN+rVV10's energy from the gas was off by 0.38 eV on average (70% of their mean size), and too low in 16. In a related check of 14 measured bonds of H, O, Cl and I atoms to metals, r²SCAN+rVV10 overbound by a mean 12% (28% in the four with a halogen), where RPBE erred by 5%.", "In a random 44 steps with a whole barrier, a harder search from another seed moved that by a mean 0.04 eV (3%), and lowered no highest saddle by over 0.05 eV, but in two it found only a barrier 0.3 or 0.5 eV (5 or 48%) higher. Of eight with a partial or stray path, it lowered one by 1.05 eV (75% of those barriers' mean). Of 11 with no barrier, it gave a saddle in one. ", "Energies are electronic ones, extrapolated to no smearing, with no zero-point, thermal or entropy terms and no spin–orbit coupling. They hold for this slab and coverage, and the slab's size wasn't varied for this case."], "reacting_bonds": {"mechanism_searched": "One C–Cl bond parts. The halves were drawn towards open atoms of the surface, but are free to end anywhere, or to part further.", "site_and_mechanism": "with Cl drawn to Cu and C to Cu", "bonds_to_break": ["Cl69–C65"], "pairs_that_the_search_drew_together": ["Cu49–Cl69", "Cu50–C65"]}, "outcome": "One saddle was found on the path.", "values": [{"quantity": "barrier", "definition": "The energy of the saddle less that of the path's start.", "eV": {"r²SCAN+rVV10": 0.71, "rev-vdW-DF2": 0.76, "RPBE": 0.83}, "agreement": "The slab's 2 methods with dispersion span 0.05 eV, or 7% of r²SCAN+rVV10's value.", "zero_point_term_to_add_eV": {"r²SCAN+rVV10": -0.11}}, {"quantity": "saddle's energy from the gas", "definition": "The energy of the saddle less that of the reactants apart. It's negative where the saddle lies below the gas's level.", "eV": {"r²SCAN+rVV10": 0.26, "rev-vdW-DF2": 0.46, "RPBE": 1.09}, "agreement": "The slab's 2 methods with dispersion agree on the sign, and span 0.20 eV, or 77% of r²SCAN+rVV10's value. RPBE, without dispersion, has the same sign as r²SCAN+rVV10.", "zero_point_term_to_add_eV": {"r²SCAN+rVV10": -0.08}}, {"quantity": "reverse barrier", "definition": "The energy of the saddle less that of the path's end.", "eV": {"r²SCAN+rVV10": 1.9, "rev-vdW-DF2": 1.56, "RPBE": 1.29}, "agreement": "The slab's 2 methods with dispersion span 0.34 eV, or 18% of r²SCAN+rVV10's value.", "zero_point_term_to_add_eV": {"r²SCAN+rVV10": -0.02}}, {"quantity": "largest rise", "definition": "Each method's own largest rise from one state to a later one, between the reactants and the products, among the states that it calculated. In r²SCAN+rVV10 it's from the path's start to the saddle.", "eV": {"r²SCAN+rVV10": 0.71, "rev-vdW-DF2": 0.76, "RPBE": 1.09}, "agreement": "The slab's 2 methods with dispersion span 0.05 eV, or 7% of r²SCAN+rVV10's value.", "zero_point_term_to_add_eV": {"r²SCAN+rVV10": -0.11}}, {"quantity": "adsorption energy", "definition": "The energy of the path's start less that of the reactants apart. It's negative where the gas binds, before it reacts. Only places near the reacting sites were searched.", "eV": {"r²SCAN+rVV10": -0.44, "rev-vdW-DF2": -0.3, "RPBE": 0.26}, "agreement": "The slab's 2 methods with dispersion agree on the sign, and span 0.14 eV, or 32% of r²SCAN+rVV10's value. RPBE, without dispersion, has the opposite sign to r²SCAN+rVV10.", "zero_point_term_to_add_eV": {"r²SCAN+rVV10": 0.02}}, {"quantity": "reaction energy", "definition": "The energy of the path's end less that of the reactants apart. It's negative where the step releases energy. The product is the minimum in which this path ends, and may not be the lowest.", "eV": {"r²SCAN+rVV10": -1.64, "rev-vdW-DF2": -1.1, "RPBE": -0.2}, "agreement": "The slab's 2 methods with dispersion agree on the sign, and span 0.54 eV, or 33% of r²SCAN+rVV10's value. RPBE, without dispersion, has the same sign as r²SCAN+rVV10.", "zero_point_term_to_add_eV": {"r²SCAN+rVV10": -0.07}}], "rate_constants": {"about": "log₁₀ of rates in s⁻¹ over one saddle at one site, by harmonic transition-state theory. Each takes its method's energies, and r²SCAN+rVV10's quantum vibrations of the atoms that the zero-point terms cover, with those under 50 cm⁻¹ raised to that. The spread is that of the methods with dispersion. It isn't the whole error, since tunnelling, other paths, anharmonic motion and the other atoms' entropy are left out. None is given where a barrier is too low for the theory, or from a molecule that the method binds by under 3kT. They haven't been checked against measurements, and aren't rates of growth or etching.", "tables": [{"of": "From the gas over the saddle. It's for a free site and an ideal gas at 1 Torr, and holds while adsorbed molecules mostly desorb again. None is given where they would mostly fill the site.", "rates": [{"celsius": 25, "log10_per_second": {"r²SCAN+rVV10": -0.7, "rev-vdW-DF2": -4.1, "RPBE": -14.7}, "spread_in_decades": 3.4}, {"celsius": 250, "log10_per_second": {"r²SCAN+rVV10": 1.1, "rev-vdW-DF2": -0.8, "RPBE": -6.8}, "spread_in_decades": 1.9}, {"celsius": 600, "log10_per_second": {"r²SCAN+rVV10": 2.4, "rev-vdW-DF2": 1.3, "RPBE": -2.4}, "spread_in_decades": 1.1}]}, {"of": "From the path's start over the saddle. The molecule can desorb instead, so this doesn't rank gases by how readily they react.", "rates": [{"celsius": 25, "log10_per_second": {"r²SCAN+rVV10": 2.5, "rev-vdW-DF2": 1.6, "RPBE": null}, "spread_in_decades": 0.9}, {"celsius": 250, "log10_per_second": {"r²SCAN+rVV10": 7.2, "rev-vdW-DF2": 6.6, "RPBE": null}, "spread_in_decades": 0.6}, {"celsius": 600, "log10_per_second": {"r²SCAN+rVV10": 9.7, "rev-vdW-DF2": 9.4, "RPBE": null}, "spread_in_decades": 0.3}]}, {"of": "Backwards from the path's end over the saddle.", "rates": [{"celsius": 25, "log10_per_second": {"r²SCAN+rVV10": -18.1, "rev-vdW-DF2": -12.3, "RPBE": -7.7}, "spread_in_decades": 5.8}, {"celsius": 250, "log10_per_second": {"r²SCAN+rVV10": -4.1, "rev-vdW-DF2": -0.8, "RPBE": 1.8}, "spread_in_decades": 3.3}, {"celsius": 600, "log10_per_second": {"r²SCAN+rVV10": 3.4, "rev-vdW-DF2": 5.4, "RPBE": 6.9}, "spread_in_decades": 2.0}]}]}, "notes": ["Where two minima follow each other on the path, the saddle between them wasn't located. They can differ in conformation or in bonding.", "A separate search over sites and conformers found no product of this equation alone that lies more than 0.05 eV below this path's."], "states": {"about": "All of these are r²SCAN+rVV10's, unless a key names another method. An atom's number is its place in the cell, and a bonded neighbour is any atom within about 1.3 times the sum of the covalent radii, which at a saddle can be a mere contact. Energies count from the surface before the step, with any arriving gas far away. An imaginary wavenumber is from DFT's curvature along a direction that the optimiser's model gave, so its size is a lower limit. Stiff vibrations are the harmonic ones above 1300 cm⁻¹, of the atoms around the reacting bonds alone. Atoms' moments are Hirshfeld's. Where a molecule has no bound empty level, its LUMO is a state of its box. A d band's centre is taken from 10 eV below the Fermi level to 5 eV above. The dipole is the whole cell's, and is positive where its positive end is on top.", "in_order": [{"state": "the surface before the step", "is": "a minimum", "bonded_neighbours_Å": {"Cu49": "9 Cu at 2.50 to 2.52", "Cu50": "9 Cu at 2.50 to 2.52"}, "bader_charges_e": {"Cu49": -0.03, "Cu50": -0.03}, "work_function_eV": 4.93, "d_band_centres_from_the_fermi_level_eV": {"Cu49": -2.64, "Cu50": -2.64}, "dipole_e_Å": 0.0}, {"state": "the arriving gas", "is": "a molecule of CH₃Cl", "lengths_Å": {"Cl69–C65": 1.78}, "stiff_vibrations_per_cm": [1375, 1478, 1480, 3066, 3168, 3169], "bonded_neighbours_Å": {"C65": "H68 1.09, H67 1.09, H66 1.09, Cl69 1.78", "Cl69": "C65 1.78"}, "bader_charges_e": {"C65": 0.17, "Cl69": -0.3}, "homo_lumo_gap_eV": {"r²SCAN+rVV10": 7.02}}, {"state": "the path's start", "is": "a minimum", "energy_eV": -0.44, "lengths_Å": {"Cl69–C65": 1.8, "Cu49–Cl69": 2.55, "Cu50–C65": 3.54}, "stiff_vibrations_per_cm": [1360, 1456, 1458, 3047, 3147, 3169], "bonded_neighbours_Å": {"Cu49": "9 Cu at 2.54 to 2.55, Cl69 2.55", "Cu50": "9 Cu at 2.48 to 2.54", "C65": "H66 1.09, H67 1.09, H68 1.09, Cl69 1.80", "Cl69": "C65 1.80, Cu49 2.55"}, "bader_charges_e": {"Cu49": 0.09, "Cu50": -0.04, "C65": 0.13, "Cl69": -0.29, "sum over the atoms from the gas": 0.02}, "work_function_eV": 4.14, "dipole_e_Å": 0.39}, {"state": "intermediate 1", "is": "a minimum", "energy_eV": -0.44, "lengths_Å": {"Cl69–C65": 1.8, "Cu49–Cl69": 3.69, "Cu50–C65": 4.86}, "other_bonds_since_the_reactants": "Cu64–Cl69 formed"}, {"state": "the saddle", "is": "a saddle", "energy_eV": 0.26, "lengths_Å": {"Cl69–C65": 2.32, "Cu49–Cl69": 2.41, "Cu50–C65": 4.69}, "imaginary_wavenumber_per_cm": 376, "stiff_vibrations_per_cm": [1411, 1414, 3101, 3266, 3280], "bonded_neighbours_Å": {"Cu49": "Cl69 2.41, 9 Cu at 2.50 to 2.58", "Cu50": "9 Cu at 2.49 to 2.53", "C65": "H67 1.08, H66 1.08, H68 1.08", "Cl69": "Cu64 2.40, Cu49 2.41, Cu52 2.54"}, "bader_charges_e": {"Cu49": 0.11, "Cu50": -0.04, "C65": -0.03, "Cl69": -0.46, "sum over the atoms from the gas": -0.31}, "moments_muB": {"cell": 0.53, "Cu49": 0.0, "Cu50": 0.0, "C65": 0.42, "Cl69": 0.02}, "work_function_eV": 4.31, "dipole_e_Å": 0.31, "other_bonds_since_the_reactants": "Cu52–Cl69 and Cu64–Cl69 formed"}, {"state": "the path's end", "is": "a minimum", "energy_eV": -1.64, "lengths_Å": {"Cl69–C65": 4.26, "Cu49–Cl69": 2.36, "Cu50–C65": 3.41}, "stiff_vibrations_per_cm": [1395, 1399, 2933, 2994, 2997], "bonded_neighbours_Å": {"Cu49": "Cl69 2.36, 9 Cu at 2.49 to 2.60", "Cu50": "9 Cu at 2.47 to 2.56", "C65": "H68 1.10, H67 1.10, H66 1.10, Cu61 2.17, Cu62 2.22, Cu57 2.22", "Cl69": "Cu49 2.36, Cu64 2.36, Cu52 2.40"}, "bader_charges_e": {"Cu49": 0.13, "Cu50": -0.03, "C65": -0.42, "Cl69": -0.56, "sum over the atoms from the gas": -0.9}, "work_function_eV": 4.67, "dipole_e_Å": 0.14, "other_bonds_since_the_reactants": "Cu52–Cl69, Cu57–C65, Cu61–C65, Cu62–C65 and Cu64–Cl69 formed"}]}, "structures": {"about": "Positions in Å of the reacting groups and the atoms that hold them, with the vacuum along +z. The minima and saddles are r²SCAN+rVV10's. The slab is periodic in its plane, so two bonded atoms may be printed a cell apart.", "the path's start": "Cu49 -0.01 5.82 12.22; Cu50 -1.28 8.02 12.11; Cu52 1.26 3.62 12.12; Cu57 -5.04 5.82 12.14; Cu61 -2.54 5.82 12.13; Cu62 -3.79 8.00 12.14; Cu64 -1.28 3.62 12.12; C65 -0.13 7.36 15.39; H66 -0.16 7.29 16.48; H67 0.74 7.91 15.05; H68 -1.05 7.79 15.00; Cl69 0.00 5.68 14.76", "the saddle": "Cu49 0.00 5.85 12.17; Cu50 -1.27 8.01 12.13; Cu52 1.29 3.62 12.16; Cu57 -5.05 5.82 12.14; Cu61 -2.56 5.84 12.11; Cu62 -3.79 8.00 12.14; Cu64 -1.29 3.62 12.17; C65 -1.52 5.14 15.83; H66 -1.28 4.38 16.55; H67 -1.11 6.13 15.97; H68 -2.46 5.05 15.30; Cl69 -0.14 4.43 14.11", "the path's end": "Cu49 0.00 5.86 12.17; Cu50 -1.24 8.03 12.10; Cu52 1.28 3.62 12.19; Cu57 -5.03 5.82 12.20; Cu61 -2.57 5.84 12.17; Cu62 -3.78 7.99 12.20; Cu64 -1.30 3.61 12.17; C65 -3.74 6.52 13.86; H66 -2.86 6.01 14.29; H67 -3.73 7.53 14.29; H68 -4.61 6.01 14.29; Cl69 -0.05 4.39 14.02"}, "run_times": ["search for the step's paths with the learned potential PET-MAD and D3(BJ) (69 atoms): 669 s on 16 vCPUs (Intel Xeon).", "starts for a second search with the learned potential PET-MAD and D3(BJ) (69 atoms): 170 s on 8 vCPUs (AMD EPYC).", "searches for saddles and their ends with a learned potential, and not DFT (69 atoms): 20 s on one shared H100.", "single points on a second search's paths with the learned potential PET-MAD and D3(BJ) (69 atoms): 43 s on 4 vCPUs (AMD EPYC).", "r²SCAN+rVV10 relaxation, with the learned potential PET-MAD choosing the steps, 7 runs (64 to 69 atoms): 105 to 458 s each on 16 vCPUs (AMD EPYC, AMD EPYC 9755).", "r²SCAN+rVV10 single point, with a search for lower electronic states, 10 runs (64 to 69 atoms): 516 to 1,304 s each on 16 vCPUs (AMD EPYC, AMD EPYC 9755, Intel Xeon, Intel Xeon 6975P-C).", "r²SCAN+rVV10 relaxation of a molecule in the DFT code, with the learned potential PET-MAD choosing the steps (5 atoms): 14 s on 8 vCPUs (AMD EPYC).", "r²SCAN+rVV10 single point of a molecule in the DFT code, with a search for lower electronic states (5 atoms): 18 s on 8 vCPUs (AMD EPYC).", "r²SCAN+rVV10 search for saddles and their ends in the DFT code, with the learned potential PET-MAD choosing the steps (69 atoms): 7,960 s on 16 vCPUs (AMD EPYC).", "r²SCAN+rVV10 search for saddles and their ends in the DFT code, with the learned potential PET-MAD choosing the steps (69 atoms): 23,220 s on 32 vCPUs (AMD EPYC).", "r²SCAN+rVV10 single point, with a search for lower electronic states, 4 runs (69 atoms): 223 to 268 s each on 32 vCPUs (AMD EPYC).", "rev-vdW-DF2 single point of a molecule in the DFT code, with a search for lower electronic states (5 atoms): 15 s on 8 vCPUs (AMD EPYC).", "RPBE single point of a molecule in the DFT code, with a search for lower electronic states (5 atoms): 9 s on 8 vCPUs (AMD EPYC).", "rev-vdW-DF2 single point, with a search for lower electronic states (64 atoms): 215 s on 16 vCPUs (AMD EPYC).", "RPBE single point, with a search for lower electronic states (64 atoms): 267 s on 16 vCPUs (AMD EPYC).", "rev-vdW-DF2 single points on 3 structures in the DFT code, with a search for lower electronic states (69 atoms): 2,352 s on 32 vCPUs (Intel Xeon).", "RPBE single points on 3 structures in the DFT code, with a search for lower electronic states (69 atoms): 1,198 s on 32 vCPUs (AMD EPYC).", "r²SCAN+rVV10 force constants by finite differences in the DFT code, 3 runs (64 to 69 atoms): 262 to 1,441 s each on 16 vCPUs (AMD EPYC).", "r²SCAN+rVV10 force constants by finite differences in the DFT code (5 atoms): 63 s on 8 vCPUs (AMD EPYC).", "r²SCAN+rVV10 force constants by finite differences in the DFT code (69 atoms): 2,014 s on 32 vCPUs (Intel Xeon)."]}